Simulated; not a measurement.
{"formula": "As2S3", "space_group": "P-1", "property": "band gap's change with temperature", "method": {"name": "the non-adiabatic theory of Allen, Heine and Cardona, with r²SCAN's electrons and harmonic phonons from displaced atoms in a supercell", "program": "VASP 6.6.1, with our DFT code for the Born charges and the electronic permittivity; UPET 0.3.1 for the learned potentials; phonopy 4.13.0 to test the phonons; and our own scripts for the force constants, the longest polar waves and Fröhlich's estimate", "known_error": "In our tests on tetrahedral group IV, III–V and II–VI semiconductors, 12 slopes near 300 K were typically 12% off measurement, mostly too gentle, and 15 zero-point shifts 40% off (most against the values in Miglio et al., arXiv:2011.12765), mostly too large in size, but other crystals may err far more: in LiH the method missed nearly all of the gap's measured fall from 0 to 300 K."}, "notes": ["Any expansion would have been doubtful here, as the learned potential that gives it has no dispersion, which layers, chains and molecules need.", "The phonons were calculated in one supercell, of 80 atoms and with one wave vector for its electrons, and interpolated to a mesh of 16×10×8, with a correction for longer polar waves.", "Each shift, and each change of the cell, is from the static crystal, whose atoms are at rest. A band edge's shift is positive upward in energy. The edges' wave vectors are the ground state's, and a real or warm crystal may order its valleys otherwise. Excitons, spin–orbit coupling and the phonons' anharmonicity are left out.", "The vibrations are calculated without rVV10, in the cell that was relaxed with it.", "In our tests on layered HfS₂ and MoSe₂, the gap's fall from 0 to 300 K at a fixed lattice was a fifth and a half of the measured one (PMC9502516 and PMC8978178), and the expansion made both misses larger.", "Fröhlich's binding, αħω, is what the field of the polar phonons alone would give a carrier at its band edge, and is only for comparison. Its mass is the square of the mean of √m over directions and over the edge's bands, a polar phonon's energy from the edge.", "A band edge's k is in the reciprocal vectors of the cell that is given.", "The remaining notes are on the crystal's structure and ground state.", "A real form can lie above another if it is made at high pressure or temperature. DFT can also misrank two forms, as r²SCAN puts rutile above anatase, and hcp Co above bcc.", "The gap in r²SCAN+rVV10 is typically 20 to 30% too narrow, by our tests."], "caution": "Some of these results are doubtful; see the notes after them.", "values": {"slope_at_300_K_meV_per_K": null, "zero_point_shift_meV": null, "shift_at_300_K_meV": null}, "structure": {"cell": {"a": 5.759, "b": 8.807, "c": 10.266, "alpha": 77.9, "beta": 76.19, "gamma": 89.85}, "sites": [["As", "2i", 0.0648, 0.1369, 0.3318], ["As", "2i", 0.1881, 0.8271, 0.1626], ["As", "2i", 0.3766, 0.6764, 0.8339], ["As", "2i", 0.3911, 0.3616, 0.6723], ["S", "2i", 0.0543, 0.2759, 0.6262], ["S", "2i", 0.0985, 0.0804, 0.1213], ["S", "2i", 0.2475, 0.4236, 0.881], ["S", "2i", 0.2427, 0.3802, 0.2523], ["S", "2i", 0.311, 0.7761, 0.6228], ["S", "2i", 0.4986, 0.1182, 0.7556]], "relaxed_in": "r²SCAN+rVV10", "starting_structure": "a measured one from the Crystallography Open Database"}, "ground_state": {"method": "r²SCAN+rVV10", "program": "our DFT code", "energy_above_hull_meV_per_atom": 6, "band_gap_eV": 2.03, "magnetic_order": "none"}, "notes_on_the_results": {"notes": ["No value is given.", "In r²SCAN a phonon branch is imaginary or nearly so between the wave vectors that were calculated.", "Either the crystal is close to a distortion or the interpolation fails, and harmonic averages can't be trusted.", "The run's numbers follow all the same, and may be far off.", "At a fixed lattice, zero-point motion moves the valence edge (at Γ) by +43 meV and the conduction edge (at a point near k = (−0.36, 0.4, 0.02)) by −107, and so the gap by −150.", "At 300 K these are +73, −242 and −316 meV.", "For comparison, the long-range field of polar phonons alone would bind a hole by 31 meV (α = 0.91, with ⟨√m⟩² = 1.5 electron masses), and an electron by 25 meV (α = 0.72, with ⟨√m⟩² = 0.96 electron masses).", "That is Fröhlich's αħω, with ε∞ = 6.2, ε₀ = 8.1 and a mean polar phonon of 34 meV.", "The phonons' mean energy is 26 meV.", "The atoms' root mean square displacements along one axis at 0 and 300 K are, in pm: S 6.1 and 16.7; As 4.9 and 15.5.", "The thermal expansion is left out, since in the learned potential PET-OMAD, which relaxes the structure in place of DFT, some modes change so steeply with strain that the approximation fails by 300 K, as it does near a soft mode or in a very anharmonic crystal.", "Taken at face value it gives a mean linear coefficient of 18.2 × 10⁻⁶/K.", "Without the expansion there are no totals.", "At a fixed lattice, the gap changes by −0.808 meV/K near 300 K.", "None of these shifts is settled.", "Halving that mesh moves the shifts at 0 and 300 K by 5 and 22 meV, and the slope by 0.10 meV/K.", "Some phonons come out imaginary or next to zero from the interpolation, and the imaginary ones are left out.", "A second run, in a wider supercell, could outlast the 20 hours that a run is given here.", "In VASP's runs for the vibrations, the gap between the wave vectors of the ground state's edges is 2.07 eV before any shift.", "The modes that slide and bend the layers are therefore rough, and so is the slope, which they feed.", "The remaining notes are on the crystal's structure and ground state.", "The crystal lies 6 meV per atom above another structure of this formula, a measured one (COD 9008211) in space group P2_1/c."]}, "run_times": {"this_property": ["Our DFT code, r²SCAN single point (20 atoms, 36 k-points): 7 s on 16 vCPUs (AMD EPYC).", "Our DFT code, r²SCAN DFPT permittivity and Born charges with their ground state (20 atoms, 36 k-points, further k-points of its own for the field's response): 44 s on 16 vCPUs (AMD EPYC).", "The learned potential PET-OMAD, relaxation, and quasi-harmonic phonons in supercells (20-atom unit cell): 3.1 min on 16 vCPUs (Intel Xeon).", "Our DFT code, r²SCAN+rVV10 single point with band energies, 4 runs (20 atoms, 24 k-points): from 6 s (bands at 1 k-point) to 9 s (bands at 30 k-points) on 16 vCPUs (AMD EPYC), summing to 29 s."]}}